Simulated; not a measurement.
{"formula": "SrIrO3", "space_group": "C2/c", "property": "Bader charges", "method": {"name": "r²SCAN, with Bader's analysis of the density", "program": "our DFT code", "known_error": "In our tests on over 100 crystals, our DFT code's and VASP's mean charges of an element differed by 0.01 e in the median, and by about 0.3 e at most, in perchlorates, where our DFT code's match a calculation with all the electrons."}, "notes": ["A Bader charge is not an oxidation state: in a salt it's usually smaller, and in an alloy it also counts how the atoms share the space.", "Our own script averages the atoms' charges, and gives any maximum of the density on a bond between two like atoms of a non-metal or metalloid to those atoms.", "Electrons between the atoms, as in an electride, count as an atom's unless the density has a maximum there.", "The values leave out spin–orbit coupling.", "The remaining notes are on the crystal's structure and ground state.", "The crystal's structure is within 0.1 Å of space group R-3c.", "Without a U, r²SCAN can turn an insulating oxide or halide with moments into a metal.", "The magnetic orders were compared without spin–orbit coupling, which is strong on Ir, and can change which is lowest.", "r²SCAN can give a metal moments that are too large, or that the real one lacks, and can choose the wrong order."], "values": {"mean_charges_e": {"Sr": 1.63, "Ir": 1.74, "O": -1.12}, "mean_basin_volumes_Å3": {"Sr": 15.1, "Ir": 12.1, "O": 11.4}}, "structure": {"cell": {"a": 9.409, "b": 5.671, "c": 5.496, "beta": 123.1}, "sites": [["Sr", "4e", 0, 0.2486, 0.25], ["Ir", "4c", 0.25, 0.25, 0], ["O", "4e", 0, 0.6749, 0.25], ["O", "8f", 0.2112, 0.0327, 0.679]], "relaxed_in": "r²SCAN", "starting_structure": "a calculated one from the Open Quantum Materials Database"}, "ground_state": {"method": "r²SCAN", "program": "our DFT code", "energy_above_hull_meV_per_atom": 57, "magnetic_order": "ferromagnetic"}, "notes_on_the_results": {"notes": ["The remaining notes are on the crystal's structure and ground state.", "The crystal lies 57 meV per atom above another structure of this formula, one built by analogy with a form of CaIrO₃, in space group Cmcm.", "Another structure of this formula, one from the Materials Project in space group C2/c, lies 21 meV per atom below the crystal.", "Spin–orbit coupling takes the ground state's largest spin moment from 0.47 to 0.17 μB."]}, "run_times": {"this_property": ["Our DFT code, r²SCAN single point with Bader charges (10 atoms, 960 k-points, spin-polarised): 46 s on 16 vCPUs (Intel Xeon)."]}}